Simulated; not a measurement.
{"formula": "Zn3Ga3Al", "space_group": "P6_3/m", "property": "Bader charges", "method": {"name": "r²SCAN, with Bader's analysis of the density", "program": "our DFT code", "known_error": "In our tests on over 100 crystals, our DFT code's and VASP's mean charges of an element differed by 0.01 e in the median, and by about 0.3 e at most, in perchlorates, where our DFT code's match a calculation with all the electrons."}, "notes": ["A Bader charge is not an oxidation state: in a salt it's usually smaller, and in an alloy it also counts how the atoms share the space.", "Our own script averages the atoms' charges, and gives any maximum of the density on a bond between two like atoms of a non-metal or metalloid to those atoms.", "Electrons between the atoms, as in an electride, count as an atom's unless the density has a maximum there."], "structure": {"cell": {"a": 7.391, "c": 4.78}, "sites": [["Zn", "6h", 0.0564, 0.2347, 0.25], ["Ga", "6h", 0.4667, 0.3719, 0.25], ["Al", "2c", "1/3", "2/3", 0.25]], "relaxed_in": "r²SCAN", "starting_structure": "a calculated one from the Alexandria database"}, "values": {"mean_charges_e": {"Zn": -0.01, "Ga": -0.22, "Al": 0.67}, "mean_basin_volumes_Å3": {"Zn": 15.3, "Ga": 17.8, "Al": 13.7}}, "ground_state": {"method": "r²SCAN", "program": "our DFT code", "energy_above_hull_meV_per_atom": 126, "magnetic_order": "none"}, "run_times": {"this_property": ["Our DFT code, r²SCAN single point with Bader charges (14 atoms, 490 k-points): 17 s on 16 vCPUs (Intel Xeon)."]}}